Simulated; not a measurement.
{"formula": "Bi2S3", "space_group": "Pnma", "property": "relaxed structure and formation energy", "method": {"name": "r²SCAN+rVV10", "program": "our DFT code", "known_error": "On layered crystals in our tests, it missed measured formation enthalpies by 0.08 eV per atom and volumes by 1.9% on average. Its competing phases and elements may have used one too. Put on one zero, their energies agreed within 0.13 meV per atom in nine of ten, but about one magnetic run in fifty ended in another state."}, "notes": ["A learned potential took the relaxation's first steps, and DFT finished it. No distortion of lower symmetry was looked for, except any that an order of spins or orbitals brings, so the crystal may be unstable against one.", "The values with spin–orbit coupling rest on a further run, with no atom moved. All the others leave it out. In our tests on four compounds of Pb, formation energies lay 0.12 eV per atom below measured enthalpies on average without the coupling, and 0.03 below with it.", "The hull is built from a list of measured and predicted phases of these elements, in the same method. Most of those were relaxed by a learned potential and then loosely by DFT, which in a few left the potential's cell as it was.", "Without spin–orbit coupling, which lowers free atoms of Tl, Pb, Bi and Po, the cohesive energy is too high.", "A label such as Bi1 counts that element's sites, in the structure's order.", "The formation energy is relative to rhombohedral Bi and orthorhombic S₈.", "Without spin–orbit coupling, the gap in r²SCAN+rVV10 of a compound of Pb, Bi or Po can be far wider than the real one, as it is in PbTe and Bi₂Te₃.", "With spin–orbit coupling a gap in r²SCAN+rVV10 is usually too narrow, so it needn't be nearer the real one than the gap without."], "structure": {"cell": {"a": 11.361, "b": 3.987, "c": 11.076}, "sites": [["Bi", "4c", 0.0133, 0.25, 0.1743], ["Bi", "4c", 0.3393, 0.25, 0.9672], ["S", "4c", 0.0491, 0.25, 0.6286], ["S", "4c", 0.2141, 0.25, 0.3067], ["S", "4c", 0.3784, 0.25, 0.5572]], "relaxed_in": "r²SCAN+rVV10", "before_relaxation": {"source": "a measured one from the Crystallography Open Database", "space_group": "Pnma", "cell": {"a": 11.354, "b": 3.991, "c": 11.188}, "sites": [["Bi", "4c", 0.0167, 0.25, 0.1744], ["Bi", "4c", 0.3408, 0.25, 0.9659], ["S", "4c", 0.0492, 0.25, 0.6287], ["S", "4c", 0.2171, 0.25, 0.308], ["S", "4c", 0.3752, 0.25, 0.5575]]}}, "values": {"formation_energy_eV_per_atom": -0.454, "energy_above_hull_meV_per_atom": 0, "cohesive_energy_eV_per_atom": 3.32, "band_gap_eV": 1.6, "gap_is_direct": false, "least_direct_gap_eV": 1.64, "density_g_per_cm3": 6.81, "volume_Å3_per_atom": 25.09, "magnetic_order": "none", "formation_energy_with_spin_orbit_eV_per_atom": -0.33, "band_gap_with_spin_orbit_eV": 1.13, "least_direct_gap_with_spin_orbit_eV": 1.16, "dimensions_of_bonding": 2, "is_polar": false, "nearest_neighbours_Å": {"Bi–S": 2.61}, "neighbours": {"Bi1": "7 S at 2.68 to 3.41 Å", "Bi2": "7 S (5 at 2.61 to 2.96 and 2 at 3.33 Å)", "S1": "5 Bi (1 at 2.61, 2 at 2.96 and 2 at 3.04 Å)", "S2": "4 Bi (1 at 2.71, 2 at 2.74 and 1 at 3.41 Å)", "S3": "5 Bi (2 at 2.68, 1 at 2.99 and 2 at 3.33 Å)"}, "shortest_distances_of_other_pairs_Å": {"Bi–Bi": 3.99}, "lowest_mixture_of_other_formulas": [{"formula": "Bi5S7", "space_group": "C2/m", "share_of_atoms": 0.8, "formation_energy_eV_per_atom": -0.372, "structure_is_from": "Alexandria"}, {"formula": "BiS2", "space_group": "C2/m", "share_of_atoms": 0.2, "formation_energy_eV_per_atom": -0.367, "structure_is_from": "the Materials Project"}], "energy_above_that_mixture_meV_per_atom": -83}, "measured": ["Measured at an unlisted temperature: a = 11.354 Å, b = 3.991 Å and c = 11.188 Å (Kyono and Kimata, American Mineralogist 89, 932, 2004; COD 9003474). The relaxed volume is 1.0% smaller. In the measured cell, the relaxed fractional coordinates put every atom within 0.04 Å of its measured place.", "The measured enthalpy of formation is −0.297 eV per atom, taken here to be of the form with space group Pnma (quoted by OpenStax's textbook Chemistry).", "The measured band gap is about 1.3 eV, at an unstated temperature, taken here to be of the form with space group Pnma (quoted by Fortulan et al., ACS Applied Energy Materials, 2022).", "The measured optical gap is 1.26 eV, at room temperature, by diffuse reflectance, on a powder, taken here to be of the form with space group Pnma (Chen et al., Frontiers of Physics, 2019).", "The measured bulk modulus is 36.6 GPa (quoted by Lora da Silva et al., arXiv:2206.01025, 2022).", "The measured hardness is 1.37 GPa, a mean Vickers hardness, by microindentation, on polished sections of the mineral (Young, thesis, 1961).", "The measured melting point is 1050 K (quoted by Seko et al., arXiv:1310.1546, 2013).", "The measured heat capacity is 24.44 J/(K·mol of atoms), at 298 K (quoted by the CRC Handbook of Chemistry and Physics, 2000).", "The measured standard entropy is 40.08 J/(K·mol of atoms), at 298 K (quoted by the CRC Handbook of Chemistry and Physics, 2000).", "The measured thermal conductivity of the lattice is about 1.3 W/(m K), along b, on a highly oriented ingot (quoted by Carnevali et al., Journal of the American Chemical Society, 2023). In this crystal's measurements the axes have been renamed where needed, so that they should be the calculated cell's. The papers may name them otherwise.", "A measured enthalpy of formation is usually for about 298 K, and from the elements in their standard states. It includes zero-point motion and the heat that the compound and its elements take up from 0 K, which a calculated formation energy leaves out.", "A measured gap includes the effects of vibrations and of spin–orbit coupling, which usually narrow it, and an optical one is lower again by the exciton's binding. Where the gap is indirect, a value that isn't said to be direct or indirect may be the lowest direct gap.", "Measured: band gap 1.3 eV (298 K).", "Measured: band gap 1.3 eV (orthorhombic).", "Measured: cohesive energy 2.89 eV per atom (heats of formation).", "Measured: cohesive energy 2.8889 eV per atom (298.15 K, enthalpy of atomisation at 298 K).", "Measured: cohesive energy 1393.7 kJ/mol (298 K, enthalpy of atomisation at 298.15 K).", "Measured: density 6.78 g/cm³ (bismuthinite, natural mineral).", "Measured: density 6.78 g/cm³ (orthorhombic, 298 K).", "Measured: density 6.78 g/cm³ (bismuthinite).", "Measured: formation enthalpy -143.1 kJ/mol (298 K, tabulated standard enthalpy of formation).", "Measured: formation enthalpy -143.1 kJ/mol (orthorhombic, 298 K).", "Measured on Bi2S3 (Pnma): smallest direct gap 1.7 eV (electrodeposited film).", "Measured: volume 25.11 Å³/atom (diffraction).", "Measured: volume 25.36 Å³/atom (diffraction)."], "notes_on_the_results": {"notes": ["Through its 7 S, Bi1 shares edges with 10 Bi, and corners with 6 Bi. Through its 7 S, Bi2 shares faces with 2 Bi, edges with 8 Bi, and corners with 4 Bi.", "The strongest bonds, judged by their lengths, form layers, and the shortest contact between those is Bi–S at 3.33 Å.", "Only estimates put some other structures of this formula higher, so one may still be lower. They rest partly on a stored DFT result in ABINIT's r²SCAN, shifted by a fit to the scale of our DFT code's r²SCAN+rVV10, and partly on a structure that a learned potential relaxed, and DFT didn't. The nearest are in space groups R-3m and P2_1/c, and are estimated to lie about 35 and 90 meV per atom higher.", "The relaxed crystal is itself among the listed phases, one from the Materials Project, and the Materials Project or the COD lists a sample in its space group.", "No moments survive from a start with parallel spins.", "The band gap is indirect, from a point near k = (0.33, 0, 0) to Γ. At their nearest, the two edges' k-points lie 0.18 Å⁻¹ apart. The least direct gap lies at a point near k = (0, 0, 0.18). Here k is in the reciprocal axes of the conventional cell."]}, "run_times": {"relaxation_and_ground_state": ["Our DFT code, r²SCAN+rVV10 single point, 2 runs (20 atoms): 8 s (12 k-points) and 31 s (20 k-points, spin-polarised) on 4 vCPUs.", "Our DFT code, r²SCAN+rVV10 relaxation (20 atoms, 20 k-points, 7 steps): 17 s on 4 vCPUs (AMD EPYC 9R45).", "Our DFT code, r²SCAN+rVV10 relaxation (20 atoms, 90 k-points, 2 steps): 17 s on 16 vCPUs (AMD EPYC).", "Our DFT code, r²SCAN+rVV10 single point with band energies, 3 runs (20 atoms, 20 k-points): from 5 s (bands at 22 k-points) to 8 s (bands at 59 k-points) on 16 vCPUs (AMD EPYC), summing to 20 s.", "Our DFT code, r²SCAN+rVV10 single point with band energies, 2 runs (20 atoms, 20 k-points, bands at 10 k-points): 9 to 11 s each on 4 vCPUs (AMD EPYC).", "Our DFT code, r²SCAN+rVV10+SOC single point with band energies, 2 runs (20 atoms, 12 k-points): 13 s (bands at 16 k-points) and 18 s (with a search for the band edges over many further k-points) on 16 vCPUs (AMD EPYC).", "Together these used 23 vCPU-minutes."]}}